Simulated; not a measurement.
{"reaction": "[Pd(C₂H₇NO)(H₂O)₂]²⁺ ⇌ [Pd(C₂H₆NO)(H₂O)₂]⁺ + H⁺", "what": "Loss of a proton from Pd(II) with 1 × ethanolamine, at a net charge of +2", "ligand": {"name": "ethanolamine", "as_a_neutral_molecule": "C₂H₇NO", "SMILES_without_its_movable_protons,_and_with_its_donors_numbered": "[NH2:1]CC[O-:2]"}, "about": "An equilibrium in water at 25 °C and infinite dilution, of the sort that decides what wet etches, cleans and polishes dissolve and keep in solution. A complex here has one central atom, and is given in its lowest form found, with whatever number of bound waters that has. Ions and ligands are crossed to fill series, so many of these species would really precipitate, polymerise or react further, or form too slowly to be seen, and none of that is considered.", "series": ["Loss of a proton from M(II) with 1 × ethanolamine, at a net charge of +2", "Loss of a proton from Pd(II) with 1 × L, at a net charge of +2", "Loss of a proton from Pd(II) with n × ethanolamine, at a net charge of +2", "Loss of a proton from Pd(II) with 1 × ethanolamine, at a net charge of q"], "method": {"solvent": "There are two models of the water, both inside a continuum. The fuller one gives each solute 12 explicit outer waters, beyond any that are bound to its centre. The other has no outer waters. The continuum has no hydrogen bonds, and hydrates small or highly charged ions too weakly, so without outer waters a reaction that neutralises charge is often too favourable by many powers of ten.", "structures": "The learned potential OrbMol-v2, with a cheap continuum and corrections from DFT, searched the number of bound waters, the donors, the protons' places, the shape and the conformation. The lowest forms were then relaxed in B3LYP-D4 by PySCF, in C-PCM water with SMD's radii, with def2-SVP on H to F, def2-TZVP on heavier atoms (less the main groups' f functions), and diffuse functions on N, chalcogens and halogens. They were ranked by their free energy in ωB97M-V, the main method, less 8 kJ/mol for each bound water, which is our estimate of its gain from outer waters. The lowest was given outer waters, as were any close second and any likely form with one or two more bound waters, which may last only among outer ones. The lowest of those was then taken, by that method and the potential's vibrations, or by DFT's own where those were in doubt. It's used in every method. The model with no outer waters uses the form from which that cluster was begun, which needn't be its own lowest. Except under its clusters, a species is described below as it is with no outer waters.", "outer_waters": "The learned potential searched about 250 arrangements of the outer waters on that form, and B3LYP-D4 relaxed the whole of the likeliest cluster in which the solute keeps its protons and ligands. Its vibrations are from one-sided differences of DFT's forces, less the potential's estimate of their anharmonic error. A solute X has the chemical potential of X(H₂O)₁₂, less that of (H₂O)₁₂ at a twelfth of the liquid's concentration. One minimum so stands for the liquid's many arrangements. Bound waters may come off as it relaxes, which leaves more than 12 outer ones, and those further ones are subtracted at water's own chemical potential. The solute's conformation isn't searched again among the waters, so it may keep an inner hydrogen bond that they would really open. A free ligand, or an ion with only water's ligands, usually has the mean of two or three independent searches. Any CCSD(T) value with outer waters is ωB97M-V's, plus what CCSD(T) changes in the reaction without them, in which each proton is for this counted as H₃O⁺ less H₂O. There is none if a species has another form among the waters.", "free_energies": "All methods share the terms for nuclear motion: a rigid rotor with B3LYP-D4's unscaled harmonic vibrations, from differences of its forces, with Grimme's free-rotor entropy for modes under about 100 cm⁻¹. Small imaginary wavenumbers, which waters' nearly free turns often give, count as real. The terms include the spin's multiplicity and the symmetry number, which for a complex and its clusters is that of its donors on the nearest ideal polyhedron, halved if it's chiral and its ligand isn't. A linear complex has the whole molecule's, if that is larger. Other forms, conformers and orbital degeneracy aren't counted. Solutes are at 1 mol/L, and water is the pure liquid.", "energies": "Final energies are single points by PySCF, in the def2-TZVPD basis with density fitting, in SMD's continuum of water at 25 °C, with SMD18's radii for Br and I and at least 2 Å for each metal. Elements past Kr have def2's scalar-relativistic core potentials, and there is no other relativity, no spin–orbit coupling and no counterpoise correction. The second continuum is C-PCM, with 1.2 times the van der Waals radii (1.32 Å for H, and at least 2.4 Å for metals) and no surface tensions. The values in a vacuum are on the same structures. There most ions with two or more negative charges don't bind their last electrons, which only the basis holds in. CCSD(T) is a composite estimate of its basis limit in a vacuum, with ωB97M-V's solvation energy added: Hartree–Fock in quadruple zeta, MP2's correlation extrapolated from triple and quadruple zeta (both by PySCF), and Psi4's DLPNO-CCSD(T) less its local MP2 in triple zeta, with its normal cut-offs, but for a tight one on pairs and looser ones on triples. The bases are jun-cc-pV(n+d)Z for H, B to F and Al to Cl, cc-pwCVnZ for the d block, and aug-cc-pwCVnZ less its highest diffuse shell for the heavier p block, with core potentials from Cu on. The d block's outer cores and the heavier p block's d shells are correlated, and other cores are frozen. On 14 small reactions of ours, the local approximation was 0.014 eV (0.6% of their mean size) from canonical CCSD(T) on average, and at most 0.04 eV (3%), and bound every complex a little too weakly.", "water": "With outer waters, a water molecule's chemical potential is the step from (H₂O)₁₂ to (H₂O)₁₃, by the means of about 16 searches of each. Without them, it's that of one molecule in the continuum, at 55.34 mol/L.", "protons": "With outer waters, the proton's chemical potential is calculated, as the step from (H₂O)₁₂ to H⁺(H₂O)₁₂. Without them it isn't calculated: its hydration free energy is −1112.5 kJ/mol, which Tissandier and colleagues derived from measurements (as given by Kelly, Cramer and Truhlar, J. Phys. Chem. B 111, 408).", "properties": "Charges, spins and Wiberg's bond orders are of ωB97M-V's orbitals in SMD, in intrinsic atomic orbitals that are built on the free atoms' Hartree–Fock orbitals. The frontier levels are that calculation's too, where the lowest empty one is often a diffuse state, and the dipole is about the centre of mass.", "tests": "Of 464 species that were searched again with twice the starts, 13 came out over 14 kJ/mol lower with outer waters, which is 2.5 powers of ten in a constant, and 13 as much higher. The largest fall was 25 kJ/mol. Of 925 searches of outer waters on ions that had several, 1 ended over 25 kJ/mol above their middle one, or the lower of two. Such a stray is left out, but wouldn't be noticed in a complex with a ligand, which nearly always has only one. In 189 reactions with no outer waters, ωB97M-V/def2-QZVPPD was 2.9 kJ/mol from the main method on average (4.2% of their free energies' mean size). In 189 reactions with no outer waters, ωB97M-V by Psi4 was 0.9 kJ/mol from the main method on average (1.3% of their free energies' mean size).", "runs": "The runs below include those on rival forms, whose warnings needn't apply to the forms that are used."}, "results": [{"model": "with 12 outer waters", "equation": "[Pd(C₂H₇NO)(H₂O)₂]²⁺ ⇌ [Pd(C₂H₆NO)(H₂O)₂]⁺ + H⁺", "known_error": "Against 183 pKa values of complexes and oxoacids that were measured, or follow from measured constants, ωB97M-V's values with 12 outer waters were 1.6 powers of ten off on average (26% of their mean size), with a mean error of −0.3. The other methods' average misses were: PBE0-D3(BJ) 2.2, r²SCAN-D4 2.6, CCSD(T) 2.1 (on 81). Between like-charged cases that differ only in the ion or the ligand, the 1548 changes were off by 55% of their measured mean size, and 90% of the 1221 of a power of ten or more had the right sign. Within one oxidation state, the 563 changes were off by 80% of their measured mean size, and 85% of the 362 of a power of ten or more had the right sign. The check of ωB97M-V, whose marks were 2 powers of ten, 50% and 85%, was missed. For the 27 with this case's charges, the mean error was −0.4, with a standard deviation of 1.6. For the 4 with this ion, the mean error was +1.4. Too few have this ligand to give an error for those.", "scatter": "Independent searches of one solute's outer waters scatter by about 6 kJ/mol, which here is a standard deviation of about 1.4 in the value.", "pKa": {"ωB97M-V": 0.6, "PBE0-D3(BJ)": 0.1, "r²SCAN-D4": -1.6, "CCSD(T)": -0.6}, "agreement": "The 4 methods differ in sign, and span 2.2. They share the structures and the model of the water, whose errors aren't in that spread."}, {"model": "with no outer waters", "equation": "[Pd(C₂H₇NO)(H₂O)₂]²⁺ ⇌ [Pd(C₂H₆NO)(H₂O)₂]⁺ + H⁺", "known_error": "Against 184 pKa values of complexes and oxoacids that were measured, or follow from measured constants, ωB97M-V's values with no outer waters were 3.7 powers of ten off on average (61% of their mean size), with a mean error of −1.6. The other methods' average misses were: PBE0-D3(BJ) 3.7, r²SCAN-D4 3.6, LC-ωPBE-D3(BJ) 3.8, CCSD(T) 4.3 (on 98). Between like-charged cases that differ only in the ion or the ligand, the 1583 changes were off by 91% of their measured mean size, and 87% of the 1256 of a power of ten or more had the right sign. Within one oxidation state, the 564 changes were off by 118% of their measured mean size, and 85% of the 363 of a power of ten or more had the right sign. The check of ωB97M-V, whose marks were 2 powers of ten, 50% and 85%, was missed. For the 27 with this case's charges, the mean error was −3.1, with a standard deviation of 2.6. For the 4 with this ion, the mean error was −1.4. Too few have this ligand to give an error for those.", "pKa": {"ωB97M-V": -0.8, "PBE0-D3(BJ)": 0.9, "r²SCAN-D4": -1.2, "LC-ωPBE-D3(BJ)": 2.2, "CCSD(T)": -0.3}, "agreement": "The 5 methods differ in sign, and span 3.4. They share the structures and the model of the water, whose errors aren't in that spread.", "in_another_continuum": {"ωB97M-V in C-PCM": -4.4}}], "free_energy's_parts_kJ_per_mol": {"ωB97M-V energy in a vacuum": 581.7, "ωB97M-V SMD solvation": 580.3, "the protons' cited hydration": -1112.5, "B3LYP-D4 nuclear motion, with spin and symmetry": -53.8, "total with no outer waters": -4.4, "ωB97M-V change to the model with outer waters": 7.8, "total with 12 outer waters": 3.4}, "species": [{"species": "[Pd(C₂H₇NO)(H₂O)₂]²⁺", "spin": "singlet", "spins_tried": ["singlet"], "coordination_number": 4, "shape": "square planar", "opposite_each_other": ["H₂O and alcohol OH of C₂H₇NO", "H₂O and amine N of C₂H₇NO"], "bonds_to_the_centre": [{"donor": "amine N of C₂H₇NO", "B3LYP-D4_lengths_Å": [2.014], "ωB97M-V_bond_orders": [0.51]}, {"donor": "alcohol OH of C₂H₇NO", "B3LYP-D4_lengths_Å": [2.047], "ωB97M-V_bond_orders": [0.32]}, {"donor": "H₂O", "B3LYP-D4_lengths_Å": [2.057, 2.088], "ωB97M-V_bond_orders": [0.3, 0.25]}], "ωB97M-V_charges_e": {"Pd": 1.0, "C₂H₇NO": 0.61, "H₂O, on average": 0.19}, "the_ligands'_movable_protons_are_on": {"alcohol O, bound to the centre": 1}, "most_positive_proton": {"on": "O", "ωB97M-V_charge_e": 0.453, "B3LYP-D4_bond_length_Å": 0.975}, "ωB97M-V_levels_eV": {"highest filled": -10.65, "lowest empty": -0.719}, "ωB97M-V_dipole_D": 4.0, "ωB97M-V_SMD_solvation_energy_kJ_per_mol": -891.0, "CCSD_T1_diagnostic": 0.0161, "B3LYP-D4_zero_point_energy_kJ_per_mol": 404.3, "symmetry_number": 1, "searched": {"relaxations by the learned potential": 352, "constitutions ranked by DFT": 22, "forms that DFT began to relax": 9}, "other_forms": [{"form": "[Pd(C₂H₇NO)(H₂O)₃]²⁺", "spin": "singlet", "shape": "square planar", "donors": {"amine N of C₂H₇NO": 1, "H₂O": 3}, "the_ligands'_movable_protons_are_on": {"alcohol O": 1}, "free_energy_above_it_with_no_outer_waters_kJ_per_mol": {"ωB97M-V": 11.4, "PBE0-D3(BJ)": 6.2, "r²SCAN-D4": 5.1, "LC-ωPBE-D3(BJ)": 13.2}}], "B3LYP-D4_harmonic_wavenumbers_cm⁻¹": "75 94 106 131 160 180 197 282 322 391 424 449 499 547 606 618 636 729 761 785 873 899 985 1036 1060 1150 1185 1241 1285 1313 1382 1440 1446 1465 1566 1588 1600 3082 3085 3149 3162 3436 3508 3698 3708 3711 3769 3779", "B3LYP-D4_atoms_Å": "Pd 0.000 0.000 0.000; N 1.903 0.658 0.059; C 2.124 1.576 -1.094; C 0.923 2.481 -1.216; O -0.236 1.587 -1.271; H 2.571 -0.120 0.041; H 2.041 1.151 0.951; H 2.241 0.960 -1.996; H 3.041 2.164 -0.939; H 0.947 3.074 -2.140; H 0.816 3.141 -0.343; O 0.435 -1.611 1.204; O -1.983 -0.643 -0.108; H -1.067 2.085 -1.160; H -0.321 -2.220 1.285; H 0.663 -1.351 2.116; H -2.556 -0.200 0.544; H -2.396 -0.477 -0.974", "forms_compared_with_outer_waters": {"about": "Each is from its own search, and as DFT left it. Their free energies are by ωB97M-V and the learned potential's vibrations, and are unsure by about 10 kJ/mol. ", "forms": [{"form": "[Pd(C₂H₇NO)(H₂O)₂]²⁺", "spin": "singlet", "shape": "square planar", "donors": {"amine N of C₂H₇NO": 1, "alcohol OH of C₂H₇NO": 1, "H₂O": 2}, "the_ligands'_movable_protons_are_on": {"alcohol O, bound to the centre": 1}, "free_energy_kJ_per_mol": 0}, {"form": "[Pd(C₂H₇NO)(H₂O)₃]²⁺", "spin": "singlet", "shape": "square planar", "donors": {"amine N of C₂H₇NO": 1, "H₂O": 3}, "the_ligands'_movable_protons_are_on": {"alcohol O": 1}, "free_energy_kJ_per_mol": 3}]}, "its_clusters_with_outer_waters": [{"hydrogen_bonds_given_to_the_outer_waters": 7, "hydrogen_bonds_taken_from_them": 2, "ωB97M-V_charge_on_them_e": 0.49, "B3LYP-D4_bonds_to_the_centre_Å": {"amine N of C₂H₇NO": [2.012], "alcohol OH of C₂H₇NO": [2.05], "H₂O": [2.054, 2.089]}, "ωB97M-V_chemical_potential_less_that_with_no_outer_waters_kJ_per_mol": -32.2}], "the_first_cluster's_B3LYP-D4_atoms_Å": "Pd 0.000 0.000 0.000; N 1.952 0.386 -0.295; C 2.069 1.223 -1.513; C 1.040 2.327 -1.419; O -0.243 1.709 -1.106; H 2.533 -0.459 -0.347; H 2.231 0.908 0.559; H 1.880 0.585 -2.388; H 3.084 1.644 -1.596; H 0.944 2.873 -2.367; H 1.289 3.031 -0.612; O 0.439 -1.567 1.254; O -2.054 -0.215 0.317; H -0.763 2.324 -0.478; H -0.166 -2.380 1.217; H 0.380 -1.162 2.166; H -2.210 0.229 1.197; H -2.583 0.320 -0.355; O -3.510 1.121 -1.421; H -3.052 1.177 -2.275; H -3.644 2.056 -1.143; O 4.648 1.502 3.259; H 4.648 0.511 3.248; H 4.778 1.746 4.188; O 3.149 -2.135 0.939; H 2.178 -2.095 1.091; H 3.335 -3.054 0.695; O -3.836 3.749 -0.517; H -4.625 3.912 0.025; H -3.846 4.447 -1.192; O -3.337 -2.681 0.256; H -2.957 -1.773 0.292; H -4.072 -2.674 0.889; O 2.107 1.701 2.272; H 1.743 2.613 2.173; H 3.006 1.771 2.674; O 0.900 4.149 1.817; H 0.030 3.913 1.422; H 0.685 4.660 2.611; O -1.985 1.168 2.588; H -2.657 1.254 3.281; H -1.180 0.778 3.016; O 4.576 -1.236 3.113; H 4.042 -1.575 2.352; H 4.171 -1.632 3.899; O -0.997 -3.729 1.113; H -1.086 -4.158 1.978; H -1.916 -3.458 0.853; O 0.362 0.016 3.385; H 0.589 -0.211 4.299; H 1.058 0.660 3.066; O -1.438 3.131 0.685; H -2.293 3.470 0.333; H -1.675 2.480 1.387"}, {"species": "[Pd(C₂H₆NO)(H₂O)₂]⁺", "spin": "singlet", "spins_tried": ["singlet"], "coordination_number": 4, "shape": "square planar", "opposite_each_other": ["H₂O and alcohol O of C₂H₆NO", "H₂O and amine N of C₂H₆NO"], "bonds_to_the_centre": [{"donor": "alcohol O of C₂H₆NO", "B3LYP-D4_lengths_Å": [1.965], "ωB97M-V_bond_orders": [0.54]}, {"donor": "amine N of C₂H₆NO", "B3LYP-D4_lengths_Å": [2.026], "ωB97M-V_bond_orders": [0.46]}, {"donor": "H₂O", "B3LYP-D4_lengths_Å": [2.112, 2.116], "ωB97M-V_bond_orders": [0.23, 0.23]}], "ωB97M-V_charges_e": {"Pd": 0.92, "C₂H₆NO": -0.24, "H₂O, on average": 0.16}, "most_positive_proton": {"on": "O", "ωB97M-V_charge_e": 0.445, "B3LYP-D4_bond_length_Å": 0.973}, "ωB97M-V_levels_eV": {"highest filled": -9.276, "lowest empty": 0.199}, "ωB97M-V_dipole_D": 9.47, "ωB97M-V_SMD_solvation_energy_kJ_per_mol": -310.7, "CCSD_T1_diagnostic": 0.0198, "B3LYP-D4_zero_point_energy_kJ_per_mol": 368.7, "symmetry_number": 1, "searched": {"relaxations by the learned potential": 176, "constitutions ranked by DFT": 15, "forms that DFT began to relax": 9}, "other_forms": [{"form": "[Pd(C₂H₇NO)(OH)(H₂O)]⁺", "spin": "singlet", "shape": "square planar", "donors": {"amine N of C₂H₇NO": 1, "alcohol OH of C₂H₇NO": 1, "OH": 1, "H₂O": 1}, "the_ligands'_movable_protons_are_on": {"alcohol O, bound to the centre": 1}, "free_energy_above_it_with_no_outer_waters_kJ_per_mol": {"ωB97M-V": 5.6, "PBE0-D3(BJ)": 7.4, "r²SCAN-D4": 8.3, "LC-ωPBE-D3(BJ)": 4.8}}, {"form": "[Pd(C₂H₇NO)(OH)(H₂O)₂]⁺", "spin": "singlet", "shape": "square planar", "donors": {"amine N of C₂H₇NO": 1, "H₂O": 2, "OH": 1}, "the_ligands'_movable_protons_are_on": {"alcohol O": 1}, "free_energy_above_it_with_no_outer_waters_kJ_per_mol": {"ωB97M-V": 15.3, "PBE0-D3(BJ)": 14.5, "r²SCAN-D4": 13.5, "LC-ωPBE-D3(BJ)": 16.7}}], "B3LYP-D4_harmonic_wavenumbers_cm⁻¹": "56i 94 130 137 155 157 200 296 325 371 401 467 538 555 574 587 694 708 727 895 899 1015 1028 1067 1146 1186 1272 1299 1357 1405 1450 1460 1571 1587 1590 2973 3050 3067 3133 3450 3520 3728 3731 3798 3801", "B3LYP-D4_atoms_Å": "Pd 0.000 0.000 0.000; N -1.536 -0.064 -1.321; C -2.605 0.844 -0.806; C -2.630 0.662 0.699; O -1.314 0.821 1.209; H -1.876 -1.032 -1.360; H -1.258 0.186 -2.275; H -2.316 1.873 -1.064; H -3.569 0.610 -1.285; H -3.294 1.409 1.171; H -3.032 -0.343 0.942; O 1.498 0.167 1.479; O 1.447 -0.842 -1.294; H 2.139 -0.564 1.464; H 1.224 -1.749 -1.567; H 1.549 -0.343 -2.123; H 1.132 0.180 2.380", "forms_compared_with_outer_waters": {"about": "Each is from its own search, and as DFT left it. Their free energies are by ωB97M-V and the learned potential's vibrations, and are unsure by about 10 kJ/mol. ", "forms": [{"form": "[Pd(C₂H₆NO)(H₂O)₂]⁺", "spin": "singlet", "shape": "square planar", "donors": {"amine N of C₂H₆NO": 1, "alcohol O of C₂H₆NO": 1, "H₂O": 2}, "free_energy_kJ_per_mol": 0}, {"form": "[Pd(C₂H₇NO)(OH)(H₂O)]⁺", "spin": "singlet", "shape": "square planar", "donors": {"amine N of C₂H₇NO": 1, "alcohol OH of C₂H₇NO": 1, "OH": 1, "H₂O": 1}, "the_ligands'_movable_protons_are_on": {"alcohol O, bound to the centre": 1}, "free_energy_kJ_per_mol": 7}, {"form": "[Pd(C₂H₇NO)(OH)(H₂O)₂]⁺", "spin": "singlet", "shape": "square planar", "donors": {"amine N of C₂H₇NO": 1, "H₂O": 2, "OH": 1}, "the_ligands'_movable_protons_are_on": {"alcohol O": 1}, "free_energy_kJ_per_mol": 22}]}, "its_clusters_with_outer_waters": [{"hydrogen_bonds_given_to_the_outer_waters": 6, "hydrogen_bonds_taken_from_them": 4, "ωB97M-V_charge_on_them_e": 0.18, "B3LYP-D4_bonds_to_the_centre_Å": {"alcohol O of C₂H₆NO": [1.998], "amine N of C₂H₆NO": [2.019], "H₂O": [2.085, 2.093]}, "ωB97M-V_chemical_potential_less_that_with_no_outer_waters_kJ_per_mol": -31.4}], "the_first_cluster's_B3LYP-D4_atoms_Å": "Pd 0.000 0.000 0.000; N -1.390 -0.696 -1.288; C -2.640 0.075 -1.056; C -2.810 0.202 0.444; O -1.587 0.662 1.018; H -1.518 -1.694 -1.069; H -1.074 -0.630 -2.266; H -2.511 1.066 -1.514; H -3.498 -0.427 -1.532; H -3.620 0.910 0.688; H -3.080 -0.784 0.871; O 1.382 0.819 1.341; O 1.661 -0.751 -1.014; H 2.034 0.098 1.530; H 1.435 -1.580 -1.522; H 1.935 -0.078 -1.696; H 1.010 1.089 2.238; O -1.416 2.982 2.305; H -1.506 2.156 1.749; H -1.077 3.659 1.702; O 4.208 -0.011 3.551; H 3.782 -0.510 2.819; H 5.135 0.084 3.286; O 2.861 -1.456 1.557; H 2.851 -1.417 0.583; H 2.049 -1.974 1.790; O -0.797 -3.468 -0.255; H -0.355 -3.233 0.599; H -1.175 -4.350 -0.119; O 0.846 -2.908 -2.336; H 0.251 -3.251 -1.620; H 1.497 -3.605 -2.505; O 2.101 2.835 -0.502; H 2.959 3.236 -0.292; H 1.939 2.185 0.217; O 0.500 1.576 3.698; H -0.111 2.279 3.375; H 1.327 1.997 4.037; O 2.095 1.244 -2.729; H 2.950 1.300 -3.182; H 2.133 1.912 -1.996; O 0.474 -2.715 2.097; H -0.076 -2.018 2.554; H 0.528 -3.454 2.722; O 0.108 -0.589 -3.929; H 0.741 0.076 -3.596; H 0.424 -1.434 -3.555; O 3.017 2.304 4.469; H 3.474 1.509 4.098; H 3.385 3.056 3.982; O -1.022 -0.769 3.237; H -1.311 -0.262 2.431; H -0.425 -0.128 3.670"}], "run_times": ["a search by a learned potential (OrbMol-v2, with a cheap continuum), with single points and forces by B3LYP-D4 in C-PCM water in PySCF, 3 runs (23 to 24 atoms): 325 to 446 s each on 8 vCPUs (AMD EPYC).", "relaxation of the likeliest forms by B3LYP-D4 in C-PCM water, in PySCF, 2 runs (20 to 24 atoms): 373 to 729 s each on 8 vCPUs (AMD EPYC).", "a search by a learned potential (OrbMol-v2, with a cheap continuum), with single points by B3LYP-D4 in C-PCM water in PySCF (3 atoms): 18 s on 8 vCPUs (AMD EPYC).", "relaxation of the likeliest forms by B3LYP-D4 in C-PCM water, in PySCF (3 atoms): 17 s on 4 vCPUs (AMD EPYC).", "vibrations by B3LYP-D4 in C-PCM water, in PySCF (3 atoms): 5 s on 4 vCPUs (AMD EPYC).", "def2-TZVPD single points in PySCF, in four functionals in SMD water, and in ωB97M-V also in C-PCM and a vacuum, 9 runs (3 to 21 atoms): 11 to 774 s each on 4 vCPUs (AMD EPYC, Intel Xeon).", "vibrations by B3LYP-D4 in C-PCM water, in PySCF, 5 runs (17 to 21 atoms): 168 to 398 s each on 16 vCPUs (AMD EPYC, Intel Xeon).", "a search of outer waters by a learned potential (OrbMol-v2, with a cheap continuum), 5 runs (53 to 57 atoms): 572 to 986 s each on 32 vCPUs (AMD EPYC, Intel Xeon).", "relaxation with outer waters by B3LYP-D4 in C-PCM water, in PySCF, 5 runs (53 to 57 atoms): 821 to 1,427 s each on 16 vCPUs (AMD EPYC, Intel Xeon).", "def2-TZVPD single points in PySCF, in three functionals in SMD water, 5 runs (53 to 57 atoms): 1,251 to 1,633 s each on 16 vCPUs (AMD EPYC).", "vibrations with outer waters by B3LYP-D4 in C-PCM water, in PySCF, 4 runs (53 to 54 atoms): 1,546 to 3,335 s each on 32 vCPUs (AMD EPYC)."]}